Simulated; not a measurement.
{"formula": "In5Ga5Sn", "space_group": "P-6m2", "property": "relaxed structure and formation energy", "method": {"name": "r²SCAN", "program": "dft", "known_error": "On alloys and other crystals with few anions or none in our tests, it missed measured formation enthalpies by 0.05 eV per atom and volumes by 1.5% on average. Its competing phases and elements may have used any of our builds. Put on one zero, their energies agreed within 0.13 meV per atom in nine of ten, but about one magnetic run in fifty ended in another state."}, "notes": ["A learned potential took the relaxation's first steps, and DFT finished it. No distortion of lower symmetry was looked for, except any that an order of spins or orbitals brings, so the crystal may be unstable against one.", "The values with spin–orbit coupling rest on a further run, with no atom moved. All the others leave it out.", "The hull is built from a list of measured and predicted phases of these elements, in the same method. Most of those were relaxed by a learned potential and then loosely by DFT, which in a few left the potential's cell as it was.", "The states at the Fermi level are averaged over about 0.1 eV.", "A label such as In1 counts that element's sites, in the structure's order.", "The formation energy is relative to tetragonal In, α-Ga and grey Sn.", "Our list of phases has no other structure of this formula, so none was compared.", "r²SCAN puts grey tin, the reference for Sn, about 0.1 eV per atom too far below white tin, the metal (against the real difference in Mehl et al., arXiv:2010.07168). So a metal's formation energy can be about 0.1 eV too high for each Sn atom, as our fit to measured intermetallics also finds, with a wide scatter. That changes its energy above the hull only where elemental Sn is a competing phase."], "structure": {"cell": {"a": 5.495, "c": 9.784}, "sites": [["In", "1a", 0, 0, 0], ["In", "2h", "1/3", "2/3", 0.3228], ["In", "2i", "2/3", "1/3", 0.1712], ["Ga", "2g", 0, 0, 0.2833], ["Ga", "3k", 0.8266, 0.1734, 0.5], ["Sn", "1c", "1/3", "2/3", 0]], "relaxed_in": "r²SCAN", "before_relaxation": {"source": "a calculated one from the Alexandria database", "space_group": "P-6m2", "cell": {"a": 5.464, "c": 10.277}, "sites": [["In", "1a", 0, 0, 0], ["In", "2h", "1/3", "2/3", 0.3225], ["In", "2i", "2/3", "1/3", 0.173], ["Ga", "2g", 0, 0, 0.2777], ["Ga", "3k", 0.8294, 0.1706, 0.5], ["Sn", "1c", "1/3", "2/3", 0]]}}, "values": {"formation_energy_eV_per_atom": 0.103, "energy_above_hull_meV_per_atom": 103, "cohesive_energy_eV_per_atom": 2.57, "band_gap_eV": 0.0, "states_at_fermi_level_per_eV_per_atom": 0.43, "unenhanced_sommerfeld_coefficient_mJ_per_K2_per_mol_of_atoms": 1.02, "density_g_per_cm3": 6.76, "volume_Å3_per_atom": 23.26, "magnetic_order": "none", "formation_energy_with_spin_orbit_eV_per_atom": 0.105, "band_gap_with_spin_orbit_eV": 0.0, "states_at_fermi_level_with_spin_orbit_per_eV_per_atom": 0.44, "dimensions_of_bonding": 3, "is_polar": false, "nearest_neighbours_Å": {"Ga–Ga": 2.64, "In–Ga": 2.77, "In–Sn": 3.16, "In–In": 3.35}, "neighbours": {"In1": "2 Ga at 2.77 Å (180° apart), 3 Sn at 3.17 Å and 6 In at 3.59 Å", "In2": "1 Sn at 3.16 Å, 9 Ga (3 at 3.20 and 6 at 3.25 Å) and 4 In (1 at 3.47 and 3 at 3.50 Å)", "In3": "7 In (1 at 3.35, 3 at 3.50 and 3 at 3.59 Å), 6 Ga (3 at 3.36 and 3 at 3.56 Å) and 3 Sn at 3.59 Å", "Ga1": "3 Ga at 2.69 Å and 7 In (1 at 2.77, 3 at 3.20 and 3 at 3.36 Å)", "Ga2": "6 Ga (2 at 2.64, 2 at 2.69 and 2 at 2.86 Å) and 4 In at 3.25 Å", "Sn": "11 In (2 at 3.16, 3 at 3.17 and 6 at 3.59 Å)"}, "lowest_mixture_of_other_formulas": [{"formula": "Ga", "share_of_atoms": 0.455}, {"formula": "In", "share_of_atoms": 0.455}, {"formula": "Sn", "share_of_atoms": 0.091}], "energy_above_that_mixture_meV_per_atom": 103}, "notes_on_the_results": {"notes": ["No moments survive from a start with parallel spins."]}, "run_times": {"relaxation_and_ground_state": ["The learned potential PET-MAD, first guess at the structure, which DFT may not use (11 atoms): 10 s on 4 vCPUs (Intel Xeon).", "r²SCAN single point, 3 runs (11 atoms): from 11 s (48 k-points, spin-polarised) to 21 s (196 k-points, spin-polarised, light settings) on 4 vCPUs (AMD EPYC), summing to 44 s.", "r²SCAN relaxation, 2 runs (11 atoms): 12 s (405 k-points, 6 steps) and 15 s (196 k-points, 9 steps) on 16 vCPUs (AMD EPYC).", "r²SCAN single point with band energies (11 atoms, 196 k-points, bands at 90 k-points): 11 s on 16 vCPUs (AMD EPYC).", "r²SCAN single point with density of states (11 atoms, 81 k-points, 648-point k-mesh for the density of states): 22 s on 4 vCPUs (AMD EPYC).", "r²SCAN+SOC single point with density of states (11 atoms, 81 k-points, 648-point k-mesh for the density of states): 26 s on 16 vCPUs (AMD EPYC).", "Together these used 22 vCPU-minutes."]}}